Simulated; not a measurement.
{"formula": "Ra2YIrO6", "space_group": "Fm-3m", "property": "magnetic ordering temperature, exchange couplings and magnons", "method": {"name": "r²SCAN linear response, with a classical Monte Carlo", "program": "The DFT code and UppASD 6.0.2"}, "notes": ["These values belong to the calculated collinear order, which may well not be the real one, and another order would have others.", "The spins are turned slightly, with all the electrons free to relax, and the energy is mapped on E = −Σ J e·e over pairs of unit vectors, so a positive J favours parallel spins.", "The Curie–Weiss temperature is much rougher than an ordering temperature, and can have the wrong sign where couplings compete.", "A coupling's neighbours are the number of such pairs that an atom of its first site has, on average.", "The values leave out spin–orbit coupling.", "The remaining notes are on the crystal's structure and ground state.", "Nearly all the compounds of Ra from which the hull is built are copies of like elements' compounds, so a missing competing phase is likelier than usual.", "Without a U, r²SCAN can turn an insulating oxide or halide with moments into a metal.", "The magnetic orders were compared without spin–orbit coupling, which is strong on Ir, and can change which is lowest.", "r²SCAN can give a metal moments that are too large, or that the real one lacks, and can choose the wrong order."], "caution": "Some of these results are doubtful; see the notes after them.", "structure": {"cell": {"a": 8.441}, "sites": [["Ra", "8c", 0.25, 0.25, 0.25], ["Y", "4a", 0, 0, 0], ["Ir", "4b", 0.5, 0.5, 0.5], ["O", "24e", 0.2654, 0, 0]], "relaxed_in": "r²SCAN", "starting_structure": "a guess, made by putting other elements into another crystal's structure, with its cell estimated from like compounds, by learned potentials and a fit to DFT's volumes"}, "values": {"curie_temperature_K": 262, "mean_field_temperature_K": 339, "curie_weiss_temperature_K": 339, "model_keeps_the_order": true, "magnon_bandwidth_meV": 121, "spin_wave_stiffness_meV_Å2": 448, "exchange_stiffness_pJ_per_m": 2.4, "mean_spins_with_what_they_induce_μB": {"Ir": 2.0}, "chief_couplings": [{"pair": "Ir–Ir", "distance_Å": 5.97, "neighbours": 12, "J_meV": 7.84}, {"pair": "Ir–Ir", "distance_Å": 8.44, "neighbours": 6, "J_meV": -0.33}, {"pair": "Ir–Ir", "distance_Å": 10.34, "neighbours": 24, "J_meV": -0.16}]}, "ground_state": {"method": "r²SCAN", "program": "dft", "energy_above_hull_meV_per_atom": 0, "magnetic_order": "ferromagnetic"}, "notes_on_the_results": {"notes": ["An oxide or a halide without a gap is often a false metal, whose couplings can be far from the real crystal's.", "In this calculation it is a metal. The moment on O (0.14 μB) counts as induced, and not as a spin. Induced moments are by Hirshfeld's partitioning.", "All of one atom's couplings add up to: Ir +87.7 meV. The model fades them out between 12 and 24 Å, and each sum is of the faded ones, though the chief couplings are given whole.", "In the model this order is stable against every small turn, so no spiral, canting or other order lies lower.", "The magnons are from linear spin-wave theory without anisotropy. The higher magnons would be broadened by the electrons' spin flips.", "The response is on a k-mesh of 729 points, with a smearing of 0.1 eV.", "A metal's distant couplings converge slowly. In our test on 142 metals of up to 16 atoms, by the force theorem, a k-mesh 1.5 times as fine, with the couplings faded out by 36 Å, changed the mean-field temperature by a median 1%. It changed those stiffnesses and magnon speeds that we would give as values by a median 3%, and one in ten by over 14%, and it reversed the order's stability against small turns in 9 of the metals.", "The remaining notes are on the crystal's structure and ground state.", "The Ir ions lie on a symmetry axis and, by a rough count from the net moment, may have their d level partly filled. Uniform strains that split it led to no clearly lower state, but no run started from a Jahn–Teller distortion that alternates from ion to ion. So r²SCAN could have missed a gap that needs such a distortion, or an order of the orbitals or charges.", "By the formula's charges, its Ir has four 5d electrons, and in an octahedron spin–orbit coupling usually leaves such an ion with no moment (J = 0). So the real crystal may well have no moments on Ir, and no order of them. In our tests K₂OsBr₆ and Ba₂YIrO₆ kept their moments even with the coupling, though both are really non-magnetic (Warzanowski et al., doi:10.1103/PhysRevB.108.125120, 2023; and Hammerath et al., arXiv:1707.06027, 2017)."]}, "run_times": {"this_property": ["r²SCAN single point (10 atoms, 5×5×5 k-mesh, spin-polarised, light settings): 18 s on 4 vCPUs (Intel Xeon).", "r²SCAN single point with exchange couplings (10 atoms, 9×9×9 k-mesh, spin-polarised): 4.0 min on 4 vCPUs (Intel Xeon).", "UppASD, classical Heisenberg Monte Carlo temperature scan with the model's ground state and spin waves (1 spin and 190 couplings per cell, supercells of some thousands of spins): 2.2 min on 2 vCPUs (AMD EPYC).", "Together these used 22 vCPU-minutes."]}}